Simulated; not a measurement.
{"material": "amorphous SiO₂/largely crystalline HfO₂ with an oxide layer of 50% Ge and 50% Nb", "family": "dipole layers between amorphous silica and largely crystalline hafnia", "design": {"dopant": "Nb", "codopant": "Ge", "share": 50}, "added_cations_1e14_per_cm2": {"Ge": 3.63, "Nb": 3.63}, "method": "Learned potentials made this structure. NEP89 quenched the two films, and PET-MAD relaxed them, and then, with every mass set to 25 u, melted the middle of the stack at 5000 K, held it at 3200 K for 4.5 ps, cooled it to 1400 K in 9 ps and then to 100 K, and relaxed it. r²SCAN at 500 eV (PAW, Γ point, dipole correction) then relaxed it for up to 12 steps, towards 0.12 eV/Å. Atoms tagged 0 stayed where the potentials put them, and those tagged 2 moved as one body. The undoped stacks' and crystalline oxides' values were calculated beforehand in the DFT code, with the same PAW files. A threshold shift is the vacuum step of a blank, which is the same stack with a layer of HfO₂, less this stack's.", "check_against_measurements": "This method missed its check: for six elements, differences between mean shifts were 0.32 V off, where 0.25 was allowed and predicting no change gives 0.44. That supports a large change's direction, and not its size. The other quantities are unchecked. No measured shift was compared for Ge. No measured shift was compared for Nb.", "limits": "There is no silicon channel, gate metal or fixed charge, and the layer was put at the interface by hand. The potentials have no explicit long-range electrostatics. PET-MAD's energies favour large dipoles more than r²SCAN's do, so it probably exaggerates differences between layers. The slab's free faces can set its gap. The melt's height is fixed by an assumed volume for each oxide, which the added thickness mostly repeats.", "note": "This is one small glass. Its step scatters from glass to glass by 0.6 to 1.2 V, depending on the layer, so only the mean of many is a prediction. A state's shares are as the DFT code divides it among the atoms, and another division would give other shares.", "zero_of_the_shifts": "The blank only adds HfO₂ to HfO₂, which should shift nothing, yet its vacuum step lies 0.26 ± 0.05 V from that of the stack with no layer, for an unknown cause. So the zero of these shifts is unsure by about that much, and those from the blank were mostly more negative than the measured ones. This layer's mean shift is negative from the blank and positive from the stack with no layer, so the calculation doesn't show which way it moves a threshold.", "threshold_shift_of_all_cells_V": {"mean": -0.135, "standard_error": 0.064, "cells": 125, "mean_from_the_stack_with_no_layer": 0.124}, "r2SCAN": {"vacuum_step_hafnia_less_silica_eV": -2.84, "slab_gap_eV": 2.5, "highest_filled_state_shares": {"O": 0.96, "Si": 0.02, "Hf": 0.0, "Ge": 0.0, "Nb": 0.02}, "lowest_empty_state_shares": {"O": 0.33, "Si": 0.0, "Hf": 0.07, "Ge": 0.0, "Nb": 0.6}, "threshold_shift_V": 1.864, "largest_force_left_eV_per_angstrom": 0.046, "dopants": {"Ge": {"effective_coordination_number": 4.08, "oxygen_bond_angstrom": 1.772, "share_of_its_oxygens_on_Si": 0.13, "share_of_its_oxygens_on_Hf": 0.8}, "Nb": {"effective_coordination_number": 4.67, "oxygen_bond_angstrom": 1.912, "share_of_its_oxygens_on_Si": 0.29, "share_of_its_oxygens_on_Hf": 0.67}}, "Si_O_Si_bridges": 44, "oxygens_on_one_Si": 9, "O_O_bonds": 0}, "structure_from_the_learned_potentials": {"cell_angstrom": [10.5, 10.5, 30.0], "elements": "O O O O O O Si O Si Si Si O O O O O Si Si Si O O O O O O Si Si Si O O O Si O O O O Si O O O O Si O O O O Si Si O O Si Si O O Si O O O O O Si Si Si Si O O O Si O O O Si O O Hf O O Hf O Hf O O O Hf O Hf O O O O Hf O Hf Hf Hf Hf O O O O O O Hf O O O Hf O Hf O O O O Hf O O Hf Hf O O O Hf O O Hf O Hf O O O Hf Hf O O O Hf Hf O O O O Hf O O O O Ge O Nb O O O Ge O Ge O O O O Nb O Ge O O O Nb O O Nb O", "tags": "10111001101101000101001001100010000101111001000010001111001111100101010121112212222122111221211121121122211112112222121221122112211122122111222111111111111111111111111111", "positions_angstrom": [[7.695, 2.651, 9.958], [5.072, 6.774, 6.68], [4.485, 6.835, 10.221], [8.11, 4.368, 11.949], [0.958, 8.314, 12.196], [7.881, 7.636, 6.342], [1.552, 8.604, 6.685], [5.914, 8.775, 10.837], [3.254, 5.754, 9.919], [4.148, 9.952, 6.518], [8.268, 0.308, 11.907], [1.641, 6.23, 9.935], [2.979, 3.093, 6.587], [3.548, 2.227, 12.418], [3.766, 5.393, 8.41], [9.77, 1.144, 8.774], [4.413, 2.364, 6.818], [5.846, 9.205, 12.383], [8.202, 1.289, 9.178], [3.46, 4.455, 10.863], [1.189, 4.68, 8.169], [5.832, 3.13, 6.51], [1.958, 0.193, 12.277], [2.469, 7.542, 7.55], [9.342, 5.638, 5.621], [10.259, 4.375, 15.486], [3.478, 0.665, 12.054], [9.357, 4.074, 6.068], [6.7, 7.83, 8.534], [0.802, 9.751, 7.548], [9.645, 5.225, 10.081], [0.252, 5.694, 9.03], [4.373, 0.968, 5.97], [9.897, 6.681, 8.029], [2.63, 5.498, 6.086], [9.246, 6.724, 12.186], [3.447, 0.871, 8.972], [10.379, 7.31, 18.367], [0.667, 9.841, 10.11], [5.736, 3.415, 11.74], [9.808, 10.464, 12.243], [7.42, 2.819, 6.79], [1.883, 1.278, 8.788], [3.837, 4.556, 13.444], [0.444, 3.66, 5.98], [4.423, 2.023, 8.407], [1.805, 4.212, 6.712], [0.62, 0.262, 8.788], [7.301, 9.829, 12.719], [3.784, 10.035, 8.11], [9.432, 7.019, 6.489], [6.34, 7.835, 6.956], [4.616, 10.203, 12.722], [7.154, 6.37, 10.561], [6.022, 7.402, 10.002], [4.616, 5.237, 17.535], [8.34, 2.939, 5.382], [7.462, 1.465, 7.724], [3.399, 3.656, 15.672], [3.816, 0.542, 10.476], [4.171, 3.69, 12.123], [8.514, 5.714, 11.167], [2.603, 4.658, 14.572], [3.541, 6.37, 7.135], [8.438, 3.956, 7.466], [7.967, 0.13, 10.286], [2.795, 9.296, 5.812], [7.299, 3.054, 11.498], [5.598, 9.187, 6.392], [7.856, 1.807, 12.373], [0.24, 7.899, 5.946], [0.72, 9.838, 11.728], [7.793, 3.104, 22.6], [3.637, 4.88, 21.028], [10.0, 5.202, 19.053], [8.089, 6.178, 18.69], [7.792, 10.105, 22.6], [3.954, 1.351, 23.097], [1.19, 1.492, 20.591], [1.289, 6.6, 24.192], [7.837, 1.353, 24.557], [10.321, 6.602, 22.798], [10.32, 3.101, 22.8], [7.582, 3.056, 20.45], [2.584, 4.85, 24.568], [1.289, 3.1, 24.192], [1.1, 8.337, 20.716], [9.759, 5.665, 14.644], [8.984, 8.152, 20.932], [7.836, 4.852, 24.555], [6.544, 3.099, 24.187], [3.641, 7.999, 20.842], [9.206, 4.851, 23.084], [2.163, 3.318, 20.551], [9.683, 7.262, 16.244], [7.454, 10.244, 20.522], [0.143, 1.35, 24.613], [6.439, 4.754, 20.832], [8.921, 1.358, 20.798], [5.397, 1.349, 24.618], [1.15, 1.775, 17.422], [6.359, 1.419, 20.775], [1.29, 10.099, 24.193], [0.142, 4.851, 24.614], [2.543, 6.604, 22.611], [3.524, 7.72, 17.943], [6.553, 6.174, 17.288], [8.998, 4.99, 20.895], [4.878, 4.61, 19.468], [10.319, 10.1, 22.801], [8.732, 3.396, 18.733], [6.086, 3.048, 18.935], [5.067, 10.1, 22.805], [6.543, 6.599, 24.186], [2.584, 1.353, 24.569], [5.396, 8.349, 24.618], [4.755, 1.412, 19.225], [9.207, 1.35, 23.085], [3.67, 10.008, 19.264], [2.542, 3.105, 22.609], [7.794, 6.604, 22.6], [7.343, 6.594, 20.552], [1.37, 5.601, 20.146], [2.584, 8.352, 24.566], [3.956, 8.35, 23.095], [6.299, 8.498, 20.638], [7.47, 10.077, 17.094], [5.396, 4.85, 24.618], [7.836, 8.352, 24.554], [6.45, 9.568, 15.413], [2.144, 10.244, 20.532], [10.376, 1.627, 18.88], [0.142, 8.349, 24.614], [5.068, 3.1, 22.805], [8.766, 1.137, 17.74], [6.544, 10.099, 24.187], [9.207, 8.35, 23.084], [10.256, 5.144, 16.98], [7.054, 4.4, 16.669], [5.602, 6.558, 19.339], [5.068, 6.599, 22.803], [3.954, 4.85, 23.096], [2.542, 10.106, 22.61], [7.651, 6.957, 15.676], [3.63, 1.366, 20.987], [9.253, 3.099, 15.576], [3.698, 6.505, 16.697], [3.466, 3.161, 19.106], [4.992, 8.548, 19.07], [6.111, 10.364, 18.832], [5.797, 7.83, 13.281], [0.513, 10.1, 19.184], [6.327, 7.956, 14.922], [2.504, 6.05, 15.58], [2.196, 6.947, 20.838], [1.65, 5.612, 13.318], [6.282, 8.274, 17.701], [5.167, 6.876, 15.751], [2.635, 0.909, 14.929], [7.914, 2.75, 16.859], [0.373, 7.913, 14.834], [10.023, 8.643, 19.478], [8.485, 9.472, 18.974], [4.142, 1.289, 17.355], [9.034, 9.055, 16.488], [0.346, 6.874, 13.27], [1.157, 3.808, 14.93], [6.808, 1.463, 16.287], [2.747, 1.971, 16.275], [0.569, 3.522, 19.369]]}, "structure_after_r2SCAN": {"cell_angstrom": [10.5, 10.5, 30.0], "elements": "O O O O O O Si O Si Si Si O O O O O Si Si Si O O O O O O Si Si Si O O O Si O O O O Si O O O O Si O O O O Si Si O O Si Si O O Si O O O O O Si Si Si Si O O O Si O O O Si O O Hf O O Hf O Hf O O O Hf O Hf O O O O Hf O Hf Hf Hf Hf O O O O O O Hf O O O Hf O Hf O O O O Hf O O Hf Hf O O O Hf O O Hf O Hf O O O Hf Hf O O O Hf Hf O O O O Hf O O O O Ge O Nb O O O Ge O Ge O O O O Nb O Ge O O O Nb O O Nb O", "tags": "10111001101101000101001001100010000101111001000010001111001111100101010121112212222122111221211121121122211112112222121221122112211122122111222111111111111111111111111111", "positions_angstrom": [[7.678, 2.645, 9.963], [5.072, 6.774, 6.68], [4.499, 6.835, 10.216], [8.111, 4.356, 11.946], [0.931, 8.325, 12.238], [7.881, 7.636, 6.342], [1.552, 8.604, 6.685], [5.913, 8.775, 10.849], [3.258, 5.763, 9.919], [4.148, 9.952, 6.518], [8.267, 0.307, 11.906], [1.646, 6.234, 9.931], [2.979, 3.093, 6.587], [3.54, 2.23, 12.427], [3.766, 5.393, 8.41], [9.77, 1.144, 8.774], [4.413, 2.364, 6.818], [5.854, 9.21, 12.39], [8.202, 1.289, 9.178], [3.457, 4.479, 10.89], [1.189, 4.68, 8.169], [5.832, 3.13, 6.51], [1.973, 0.184, 12.286], [2.469, 7.542, 7.55], [9.342, 5.638, 5.621], [10.216, 4.388, 15.56], [3.487, 0.67, 12.048], [9.357, 4.074, 6.068], [6.7, 7.83, 8.534], [0.802, 9.751, 7.548], [9.65, 5.241, 10.096], [0.252, 5.694, 9.03], [4.373, 0.968, 5.97], [9.897, 6.681, 8.029], [2.63, 5.498, 6.086], [9.245, 6.692, 12.238], [3.447, 0.871, 8.972], [10.333, 7.313, 18.457], [0.676, 9.846, 10.119], [5.723, 3.431, 11.768], [9.813, 10.489, 12.246], [7.42, 2.819, 6.79], [1.883, 1.278, 8.788], [3.801, 4.548, 13.483], [0.444, 3.66, 5.98], [4.423, 2.023, 8.407], [1.805, 4.212, 6.712], [0.62, 0.262, 8.788], [7.321, 9.807, 12.73], [3.784, 10.035, 8.11], [9.432, 7.019, 6.489], [6.34, 7.835, 6.956], [4.632, 10.221, 12.726], [7.174, 6.396, 10.585], [6.032, 7.407, 10.004], [4.587, 5.252, 17.6], [8.34, 2.939, 5.382], [7.462, 1.465, 7.724], [3.36, 3.638, 15.715], [3.827, 0.551, 10.476], [4.154, 3.702, 12.147], [8.518, 5.709, 11.179], [2.568, 4.656, 14.612], [3.541, 6.37, 7.135], [8.438, 3.956, 7.466], [7.966, 0.128, 10.29], [2.795, 9.296, 5.812], [7.278, 3.054, 11.5], [5.598, 9.187, 6.392], [7.818, 1.796, 12.373], [0.24, 7.899, 5.946], [0.721, 9.848, 11.734], [7.709, 3.112, 22.685], [3.583, 4.866, 21.112], [9.947, 5.206, 19.124], [8.034, 6.196, 18.781], [7.708, 10.113, 22.686], [3.87, 1.358, 23.182], [1.116, 1.504, 20.677], [1.205, 6.607, 24.277], [7.752, 1.36, 24.642], [10.237, 6.609, 22.884], [10.236, 3.109, 22.886], [7.513, 3.065, 20.526], [2.499, 4.858, 24.654], [1.205, 3.107, 24.278], [1.035, 8.354, 20.829], [9.723, 5.683, 14.72], [8.924, 8.156, 21.024], [7.752, 4.859, 24.64], [6.459, 3.106, 24.272], [3.586, 7.99, 20.931], [9.122, 4.858, 23.17], [2.112, 3.322, 20.62], [9.653, 7.285, 16.299], [7.386, 10.261, 20.602], [0.059, 1.357, 24.698], [6.372, 4.758, 20.91], [8.848, 1.364, 20.899], [5.312, 1.356, 24.703], [1.087, 1.783, 17.507], [6.283, 1.432, 20.866], [1.205, 10.106, 24.278], [0.058, 4.858, 24.7], [2.458, 6.611, 22.696], [3.5, 7.71, 18.017], [6.52, 6.187, 17.344], [8.932, 4.996, 20.981], [4.821, 4.619, 19.535], [10.235, 10.107, 22.887], [8.672, 3.401, 18.82], [6.027, 3.052, 19.01], [4.983, 10.107, 22.89], [6.459, 6.606, 24.271], [2.5, 1.361, 24.655], [5.312, 8.356, 24.703], [4.679, 1.424, 19.285], [9.122, 1.358, 23.17], [3.616, 10.012, 19.379], [2.457, 3.112, 22.695], [7.71, 6.611, 22.685], [7.279, 6.6, 20.631], [1.319, 5.611, 20.236], [2.5, 8.36, 24.652], [3.871, 8.357, 23.181], [6.234, 8.514, 20.73], [7.419, 10.077, 17.164], [5.312, 4.857, 24.703], [7.751, 8.359, 24.64], [6.402, 9.572, 15.486], [2.065, 10.257, 20.617], [10.319, 1.644, 18.955], [0.058, 8.356, 24.7], [4.983, 3.107, 22.89], [8.688, 1.144, 17.844], [6.459, 10.106, 24.272], [9.123, 8.357, 23.17], [10.212, 5.138, 17.062], [7.052, 4.42, 16.781], [5.55, 6.569, 19.426], [4.984, 6.606, 22.889], [3.87, 4.857, 23.182], [2.457, 10.113, 22.696], [7.61, 6.972, 15.743], [3.548, 1.4, 21.067], [9.211, 3.108, 15.655], [3.675, 6.515, 16.747], [3.398, 3.18, 19.162], [4.943, 8.557, 19.15], [6.049, 10.374, 18.918], [5.789, 7.85, 13.316], [0.446, 10.106, 19.279], [6.295, 7.968, 14.961], [2.477, 6.044, 15.643], [2.126, 6.969, 20.924], [1.613, 5.617, 13.38], [6.231, 8.29, 17.786], [5.132, 6.898, 15.804], [2.545, 0.893, 15.032], [7.866, 2.749, 16.931], [0.311, 7.946, 14.883], [9.953, 8.648, 19.556], [8.412, 9.461, 19.061], [4.074, 1.273, 17.428], [8.982, 9.06, 16.574], [0.324, 6.893, 13.318], [1.114, 3.82, 15.008], [6.758, 1.472, 16.352], [2.68, 1.973, 16.352], [0.512, 3.531, 19.459]]}, "run_times": ["melt and quench of 2 cells with the learned potential PET-MAD, 64 runs (170 atoms): 2,487 to 5,472 s each on 4 vCPUs (AMD EPYC, Intel Xeon).", "r²SCAN relaxation, 128 runs (170 atoms): 121 to 1,749 s each on 16 vCPUs (AMD EPYC, Intel Xeon).", "HSE06 single point, 4 runs (170 atoms): 461 to 986 s each on 16 vCPUs (AMD EPYC, Intel Xeon)."]}